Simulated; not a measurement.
{"formula": "La2Rh4SnGe3", "space_group": "P-4m2", "property": "Bader charges", "method": {"name": "r²SCAN, with Bader's analysis of the density", "program": "our DFT code", "known_error": "In our tests on over 100 crystals, our DFT code's and VASP's mean charges of an element differed by 0.01 e in the median, and by about 0.3 e at most, in perchlorates, where our DFT code's match a calculation with all the electrons."}, "notes": ["Sites are numbered by element in the order of the structure's list, and are given only where an element's atoms differ by 0.05 e or more.", "A Bader charge is not an oxidation state: in a salt it's usually smaller, and in an alloy it also counts how the atoms share the space.", "Our own script averages the atoms' charges, and gives any maximum of the density on a bond between two like atoms of a non-metal or metalloid to those atoms.", "Electrons between the atoms, as in an electride, count as an atom's unless the density has a maximum there.", "The values leave out spin–orbit coupling."], "structure": {"cell": {"a": 4.309, "c": 10.401}, "sites": [["La", "2g", 0, 0.5, 0.2469], ["Rh", "1a", 0, 0, 0], ["Rh", "1b", 0.5, 0.5, 0], ["Rh", "2g", 0, 0.5, 0.6409], ["Sn", "1c", 0.5, 0.5, 0.5], ["Ge", "1d", 0, 0, 0.5], ["Ge", "2g", 0, 0.5, 0.877]], "relaxed_in": "r²SCAN", "starting_structure": "a calculated one from the Alexandria database"}, "values": {"mean_charges_e": {"La": 1.6, "Rh": -0.85, "Sn": 0.34, "Ge": -0.05}, "charges_of_unlike_sites_e": {"Rh1": -0.65, "Rh2": -0.65, "Rh3": -1.06, "Ge1": -0.11, "Ge2": -0.01}, "mean_basin_volumes_Å3": {"La": 21.0, "Rh": 20.4, "Sn": 18.9, "Ge": 16.9}}, "ground_state": {"method": "r²SCAN", "program": "our DFT code", "energy_above_hull_meV_per_atom": 30, "magnetic_order": "none"}, "run_times": {"this_property": ["Our DFT code, r²SCAN single point with Bader charges (10 atoms, 432 k-points): 41 s on 4 vCPUs (AMD EPYC)."]}}